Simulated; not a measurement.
{"formula": "PtAu5Zn6", "space_group": "Immm", "property": "orbital make-up of the electronic states", "method": {"name": "r²SCAN, with Löwdin's projections of the states", "program": "our DFT code", "known_error": "In our tests on 61 crystals, our DFT code and VASP agreed within 0.05 eV on a centre and 1 point on a share nine times in ten, but another choice of orbitals often changes a share by 10 to 60% of itself, and typically moves a centre by 0.1 eV, or by 0.3 for an early metal's d and 0.7 for a metal's p."}, "notes": ["Our DFT code projects the states on free atoms' orbitals, made orthogonal by Löwdin's method, and our own script averages over energy, so counts and shares are approximate.", "A shell's centre is the mean energy of the middle 80% of its filled states, over all its element's atoms, and its marks are the means around their 10% and 90% points. Its count includes its share of the bonds, so a formally empty shell has one too.", "In our tests against measurement (in arXiv:1505.05245 and arXiv:2007.11150), r²SCAN put the d states of Zn and Cd 1.6 to 3.2 eV too high.", "Energies are from the Fermi level, and states are counted down to −12 eV, or −17 for Zn 3d. A shell may have gaps between its marks, so its centre is a mean and needn't be a level. Weight in a distant band can pull a mark far out, and the centre too.", "Densities of states are of both spins, and are converged to about 5%, except beside narrow peaks and in dips. Those at the Fermi level are averaged over about 0.1 eV, so beside a steep edge they take in its tail.", "These states are calculated without spin–orbit coupling, which would split Au 5d and Pt 5d."], "caution": "Some of these results are doubtful; see the notes after them.", "structure": {"cell": {"a": 4.479, "b": 6.124, "c": 13.46}, "sites": [["Pt", "2a", 0, 0, 0], ["Au", "2d", 0.5, 0, 0.5], ["Au", "4i", 0, 0, 0.3352], ["Au", "4j", 0.5, 0, 0.1739], ["Zn", "4h", 0, 0.2643, 0.5], ["Zn", "8l", 0, 0.2431, 0.1619]], "relaxed_in": "r²SCAN", "starting_structure": "a calculated one from the Alexandria database"}, "values": {"filled_shells": {"Pt 5d": {"electrons_per_atom": 9.4, "centre_eV": -3.38, "lower_mark_eV": -6.1, "upper_mark_eV": -1.9}, "Au 5d": {"electrons_per_atom": 9.8, "centre_eV": -5.12, "lower_mark_eV": -7.2, "upper_mark_eV": -3.6}, "Zn 3d": {"electrons_per_atom": 10.0, "centre_eV": -7.83, "lower_mark_eV": -8.3, "upper_mark_eV": -6.7}}, "states_at_the_fermi_level_per_eV_per_atom": 0.24, "mean_states_per_eV_per_atom_in_ranges_from_the_fermi_level": {"−1.5 to 0 eV": 0.29, "−0.3 to 0 eV": 0.26, "0 to 0.3 eV": 0.23, "0 to 1.5 eV": 0.22}, "shares_at_the_fermi_level_percent": {"Au 5d": 10, "Pt 5d": 8, "Zn 3d": 1, "the rest": 81}, "states_at_the_fermi_level_per_eV_per_atom_of_its_element": {"Pt 5d": 0.22, "Au 5d": 0.057, "Zn 3d": 0.005}}, "ground_state": {"method": "r²SCAN", "program": "our DFT code", "energy_above_hull_meV_per_atom": 18, "magnetic_order": "none"}, "notes_on_the_results": {"notes": ["Within 1.5 eV of the Fermi level the density of states, per eV and atom and averaged over about 0.1 eV, is highest (0.35) at the lower end of that range. Within 1.5 eV of the Fermi level it is lowest (0.20) at +1.35 eV.", "The rest of the states lies in shells that aren't named, such as most elements' outer s, or in no orbital, as between the atoms. At the Fermi level it is so large that the named shells are a poor description. Most metals' empty p shells aren't projected on, so their neighbours' counts and shares take in part of that weight."]}, "run_times": {"this_property": ["Our DFT code, r²SCAN single point with density of states (12 atoms, 9×9×9 k-mesh, 16×16×16 k-mesh for the density of states): 62 s on 16 vCPUs (AMD EPYC)."]}}